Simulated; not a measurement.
{"formula": "TeO2", "space_group": "P4_12_12", "property": "point defect", "of": {"defect": "F on O's site"}, "method": {"name": "HSE06 supercell at one k-point, with the atoms relaxed from where r²SCAN left them after a search in PBEsol, and corrected for its size, with r²SCAN's changes of energy in a larger supercell of 96 atoms", "program": "VASP 6.6.1, with our DFT code for the band gap and the permittivities, and pydefect 0.10.1 for the correction", "known_error": "Twenty donors' levels were 0.13 eV from measured ones on average, but the eight deeper than 0.1 eV were 0.3 off and the worst 1.2; those tests had no larger supercell and no relaxation in the hybrid."}, "notes": ["Only the nearest neighbours are listed, so longer bonds may be left out.", "The remaining notes are on the crystal's structure and ground state.", "The gap in r²SCAN is typically 20 to 30% too narrow, by our tests."], "caution": "Some of these results are doubtful; see the notes after them.", "values": {"host_band_gap_eV": 4.16, "stable_charges": [1, -1], "transition_levels": [{"charges": "+1/-1", "above_valence_band_eV": 2.83, "below_conduction_band_eV": 1.33}]}, "structure": {"cell": {"a": 4.845, "c": 7.704}, "sites": [["Te", "4a", 0.0299, 0.0299, 0], ["O", "8b", 0.1389, 0.262, 0.184]], "relaxed_in": "r²SCAN", "starting_structure": "a calculated one from the Materials Project"}, "ground_state": {"method": "r²SCAN", "program": "our DFT code", "energy_above_hull_meV_per_atom": 0, "magnetic_order": "none"}, "notes_on_the_results": {"notes": ["Charges from +1 to −1 were calculated, in a supercell of 48 atoms whose images lie 9.7 Å apart. There, at one mean-value k-point, away from Γ, VASP relaxed 20 defect structures with PBEsol, and then, with r²SCAN, the best at each charge that the defect held. A relaxation stops, often at its first step in the second functional, once it is predicted to gain under 4 meV more in the first or 8 meV in the second, and that gain is counted. One that runs out of steps may have up to 50 meV left. The size correction (after Kumagai and Oba) uses a static permittivity of 20 to 24 by axis. Each of two sites of O had its own search through the charges. The numbers here are for the site O, on which the defect costs least in r²SCAN, to within 0.05 eV, at a charge of −1.", "VASP then relaxed the perfect cell and three of the defect's structures in HSE06, on the same lattice. The perfect cell's atoms moved by up to 0.03 Å, which gained 0.11 eV, and the defect's structures were given the same moves beforehand. The valence-band top is the perfect cell's highest level, moved by r²SCAN's step from its k-point to the true top, and the gap of 4.2 eV is HSE06's by our DFT code. These values leave out spin–orbit coupling, which narrows the ground state's gap by 0.09 eV.", "With r²SCAN, VASP also relaxed the states that are stable or nearly so in a larger supercell, of 96 atoms whose images lie 12.4 Å apart, and corrected them likewise. That changed their energies by +0.03 eV at +1, +0.01 eV at 0 and +0.01 eV at −1. HSE06 wasn't run in that cell, and its energies at those charges are given the same changes.", "As the Fermi level rises through the gap, the defect's charge goes from +1 to −1. (+1/−1) lies 2.83 eV above the valence-band top and 1.33 eV below the conduction-band bottom. It takes more than one electron at once (negative U), and there the charge 0 lies 0.24 eV higher.", "Counting from the valence-band top, the study from r²SCAN's energies, in the same gap, has (+1/−1) at 2.83 eV.", "At a charge of +1, it has 1 Te at 1.96 Å, where O had 2 Te at 1.88 to 2.11 Å (of which 1 Te is now 2.52 Å away). At a charge of −1, it has 2 Te at 2.20 to 2.46 Å and 1 O at 2.50 Å, where O had 2 Te at 1.88 to 2.11 Å (of which 1 Te is now 2.73 Å away), and lies 1.1 Å off the site.", "The defect's own relaxation in HSE06 gained 0.02 eV at +1, 0.01 eV at 0 and 0.02 eV at −1.", "The following capture's numbers are only for information, and aren't settled, since one of its two states isn't counted as stable. At a charge of −1 the defect can capture a hole from the valence-band top, which frees 2.59 eV. The atoms then move, by 5.8 amu^½ Å in mass-weighted distance, and give 1.00 eV to phonons, so the emission peaks at 1.59 eV. Of that relaxation, 0.32 eV is the correction for the cell's size, mostly for the ions' polarisation beyond it. The motion and its forces are only those within the cell. By the forces that set off that motion, the phonons' mean energy is 48 meV, and so the Huang–Rhys factor is 21. That makes the band 0.52 eV wide at half its height in the cold, and 0.60 eV at 300 K. The two states' parabolas cross 0.63 eV up, which is the classical barrier to capture without light. Any error in HSE06's gap passes into these energies. This capture is at the level (0/−1), 2.59 eV above the valence-band top and 1.57 eV below the conduction-band bottom. That isn't among the levels above, since the state at a charge of 0 misses being stable by 0.24 eV where it comes nearest. In that state, with one unpaired electron and 68% of the atoms' spin on one Te, it has 1 Te at 2.09 Å, where O had 2 Te at 1.88 to 2.11 Å (of which 1 Te is now 2.63 Å away), and lies 0.7 Å off the site.", "The levels on the other site are only for information, and are from r²SCAN's energies in the first supercell, counted from HSE06's valence-band top. On O it costs 0.01 eV more in mid-gap, and has (+1/−1) at 2.85 eV.", "HSE06 often makes so wide a gap too narrow, by a few tenths of an eV or, in the widest, by over 2 eV, so levels may lie further from one edge or both than is given, and one just inside the true gap may be missed.", "Another form of this crystal is 1 meV per atom lower, so this one may be unstable to a distortion that this supercell can't hold.", "The remaining notes are on the crystal's structure and ground state.", "The crystal's relaxation began in space group P2_12_12_1 with 12 atoms in the primitive cell, and ended within 0.03 Å of the higher symmetry of space group P4_12_12."]}, "run_times": {"this_property": ["Our DFT code, r²SCAN single point, 2 runs (12 atoms): 14 s (75 k-points) and 18 s (216 k-points) on 4 vCPUs (AMD EPYC).", "Our DFT code, HSE06 single point with band energies (12 atoms, 32 k-points, bands at 3 k-points): 34 s on 16 vCPUs (AMD EPYC).", "Our DFT code, r²SCAN single point with band energies (12 atoms, 96 k-points, bands at 4 k-points): 7 s on 4 vCPUs (AMD EPYC).", "Our DFT code, r²SCAN DFPT Γ-point phonons, permittivity and Born charges with their ground state (12 atoms, 75 k-points, further k-points of its own for the field's response): 28 s on 16 vCPUs (AMD EPYC).", "pydefect, finite-size charge corrections, 23 runs: 2 to 3 s each on 4 vCPUs (AMD EPYC), summing to 57 s.", "Its runs, timed or not, include those on the perfect crystal, and the semilocal search for the defect's structures."]}}